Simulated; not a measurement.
{"formula": "YB4", "space_group": "P4/mbm", "property": "dilute substitutional solute", "of": {"solute": "Ta", "on_the_site_of": "Y"}, "method": {"name": "r²SCAN supercell, relaxed in a fixed cell and corrected for its strain", "program": "dft", "known_error": "In pure non-magnetic metals, plain r²SCAN missed 22 measured heats of solution by 0.13 eV on average and up to 0.5, 32 changes of volume by 0.6 Å³ and up to 3.8, with transition metals' the worst, and 18 bindings with a vacancy by 0.07 eV and up to 0.2, and all three heats at saturation were 0.3 to 0.7 eV too high; no compound was checked."}, "notes": ["One atom of Ta took the place of one of Y in a supercell of 80 atoms that repeats every 10.0 Å, and the atoms were relaxed in the fixed cell.", "No site between the atoms was calculated. Each relaxation kept its starting symmetry, so a lower form with less would have been missed. Zero-point motion and the entropy of vibrations are left out."], "values": {"replaces": "Y", "heat_of_solution_from_its_element_eV": 0.82, "chemical_potential_of_the_replaced_atom_for_that_heat_from_its_element_eV": -3.23, "heat_of_solution_at_saturation_eV": 3.2, "change_of_volume_Å3_per_solute_atom": -6.5}, "structure": {"cell": {"a": 7.103, "c": 4.018}, "sites": [["Y", "4g", 0.1819, 0.6819, 0], ["B", "4e", 0, 0, 0.2032], ["B", "4h", 0.4127, 0.9127, 0.5], ["B", "8j", 0.0385, 0.1757, 0.5]], "relaxed_in": "r²SCAN", "starting_structure": "a calculated one from the Materials Project"}, "ground_state": {"method": "r²SCAN", "program": "dft", "energy_above_hull_meV_per_atom": 0, "magnetic_order": "none"}, "notes_on_the_results": {"notes": ["Its heat of solution on Y is 0.82 eV, counted from bcc Ta (space group Im-3m). That is for the growth of the host that favours the solute most, with a chemical potential, counted from the element at 0 K, of −3.23 eV for Y, in equilibrium with solid YB₁₂ from the Materials Project. At saturation the heat on Y is 3.20 eV, with chemical potentials, counted from the elements at 0 K, of −2.37 eV for Ta and −3.23 eV for Y, in equilibrium with solid Ta₅B₁₂ from our own calculations and solid YB₁₂ from the Materials Project. That heat depends on how stable solid Ta₅B₁₂ really is, for which only a predicted structure was used. The higher that is, the less dissolves there. The other elements' sites weren't calculated, and may be cheaper.", "Relaxing moves the nearest atoms: 18 B by 0.02 Å inwards on average. By the cell's stress and the host's bulk modulus, each atom of Ta would shrink the crystal by 6.5 Å³, or 64% of a mean atom's volume. For the fixed cell's strain, 0.02 eV has been taken off its energy there. For so large a misfit, larger cells changed the heats by up to 0.2 eV in our tests. The Ta has next to no moment."]}, "run_times": {"this_property": ["Choice of a supercell: 3 s on 16 vCPUs (AMD EPYC).", "r²SCAN single point, 5 runs: from 12 s (20 atoms, 800 k-points) to 1.8 min (80 atoms, 200 k-points) on 16 vCPUs (AMD EPYC), summing to 3.4 min.", "r²SCAN relaxation in a fixed cell, 2 runs (80 atoms, 3×3×3 k-mesh): 29 s (5 steps) and 46 s (7 steps) on 16 vCPUs (AMD EPYC).", "Together these used 75 vCPU-minutes.", "Its runs, timed or not, include those on the perfect crystal, but not any shared ones behind its elements' energies and its competing phases."]}}